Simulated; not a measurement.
{"reaction": "GeH2(PH3) → GeH2 + PH3", "what": "Loss of PH3 from dihydrido(phosphine)germanium as a neutral molecule, in the gas", "ligands": {"PH3": "phosphine"}, "about": "Each species is calculated as one uncharged molecule in vacuum, in its lowest form found, whatever its form in a real solid, liquid or vapour. Molecules are chosen to fill series, and some have never been made.", "series": ["Loss of PH3 from MH2(PH3) as a neutral molecule, in the gas", "Loss of L from GeH2L as a neutral molecule, in the gas"], "method": {"program": "The DFT code, in Gaussian basis sets, with all electrons and scalar relativity (X2C).", "structures": "Shapes, conformers and spins were searched with the learned potential OrbMol-v2. The lowest few of each spin were then relaxed in PBE0-D3(BJ), which also gave the harmonic vibrations. That used x2c-TZVPPall on C and H, and the energies' basis on other atoms.", "energies": "Single points on those structures, each with a search for lower electronic states, in x2c-TZVPPall (quadruple zeta from K on) with added diffuse functions, and with no counterpoise correction. Open shells are unrestricted, and so is a singlet where that lowers it. Each species has the spin that is lowest in ωB97M-V, which is the main method. ωB97M(2) is a double hybrid.", "CCSD(T)": "On restricted Hartree–Fock orbitals, in x2c-TZVPPall, plus MP2's change on going to x2c-QZVPPall with added diffuse functions. Hf to Hg instead have cc-pwCVTZ-PP and cc-pwCVQZ-PP, with core potentials. The valence is correlated, with any shells just under it, and the rest is frozen. It isn't extrapolated to a complete basis.", "thermal_terms": "An ideal gas at 1 bar, of rigid rotors with PBE0-D3(BJ)'s unscaled harmonic vibrations. The entropy of modes under about 100 cm⁻¹ is damped by Grimme's formula. Only one conformer counts, so entropies and free energies of floppy molecules are rough. All the methods share these terms, and the spin–orbit shift.", "charges_and_bond_orders": "Intrinsic charges and spin populations come from the DFT code's own form of intrinsic atomic orbitals, and bond orders are Wiberg–Mayer indices in similar orbitals.", "spin_orbit_coupling": "Only degenerate radicals' first-order lowering is counted, from their PBE0 orbitals, or for a free atom from the DFT code's built-in PBE atom."}, "check_against_measurements": "This reaction counts as unchecked, as the check had too few cases like it. On 25 measured binding enthalpies of neutral ligands (mostly CO on transition metals, and amines and ethers on group 13), ωB97M-V is off by a mean of 13 kJ/mol (12%), and misses the marks that were set beforehand.", "check_of_the_search": "Of 139 random reactions that were searched again, with 2.5 times the effort and other random starts, 0 of 263 species and 2 of 32 saddles came out over 4 kJ/mol lower. The largest fall in a barrier was 41 kJ/mol (13%). The reaction enthalpies moved by a mean of 0.1 kJ/mol (0.04%). That leaves out 1 whose repeat hadn't ended.", "products_less_reactants": {"enthalpy_at_298_K_kJ_per_mol": {"ωB97M-V": 77.5, "PBE0-D3(BJ)": 100.0, "r²SCAN-D4": 104.7, "ωB97M(2)": 83.4, "CCSD(T)": 80.4}, "agreement": "The 5 values agree on its sign. They span 27 kJ/mol, or 35% of ωB97M-V's.", "its_parts_kJ_per_mol": {"ωB97M-V electronic energy": 87.8, "spin–orbit shift": 0.0, "PBE0-D3(BJ) zero-point energy": -14.6, "heating to 298 K": 4.4}, "PBE0-D3(BJ)_entropy_at_298_K_J_per_mol_K": 132, "ωB97M-V_Gibbs_energy_at_1_bar_kJ_per_mol": {"298 K": 38, "500 K": 12, "700 K": -13}, "D3(BJ)_dispersion's_part_of_PBE0's_value_kJ_per_mol": 6.7}, "the_broken_bond_in_PBE0-D3(BJ)": {"ligand": "PH3", "distances_Å": {"Ge–P": 2.403}, "bond_order": 0.81, "relaxed_force_constant_N_per_m": 95, "ligand's_intrinsic_charge_e": 0.37, "ligand's_Bader_charge_e": 0.13, "electronic_energy_to_part_the_unrelaxed_fragments_kJ_per_mol": 115, "their_relaxation_afterwards_kJ_per_mol": {"the rest": 0, "the ligand": -5}}, "ceilings_on_the_rate": {"method": "A rough ceiling, as no path was searched: the equilibrium constant, times the rate at which the two products would rejoin if every collision of hard spheres 5 Å across did so, and at most kT/h. A barrier to rejoining, a change of spin or the need to line up makes the real rate lower, perhaps by powers of ten. It's the forward rate alone, in the high-pressure limit, so a small molecule at a reactor's pressure can be far slower, and a surface far faster. The rates aren't checked against measurements, and an error of 10 kJ/mol changes one 8-fold at 300 °C. The methods share their entropies, whose error can be tenfold too, and isn't in the spread.", "200 °C": {"log10_of_the_rate_per_s": {"ωB97M-V": 8.2, "PBE0-D3(BJ)": 5.7, "r²SCAN-D4": 5.2, "ωB97M(2)": 7.5, "CCSD(T)": 7.9}, "spread_across_methods_in_powers_of_ten": 3.0, "in_ωB97M-V": {"set_by": "the products' parting", "ΔH_kJ_per_mol": 76, "log10_of_the_prefactor_of_exp(−ΔH/RT)_per_s": 16.6}}, "300 °C": {"log10_of_the_rate_per_s": {"ωB97M-V": 9.6, "PBE0-D3(BJ)": 7.6, "r²SCAN-D4": 7.1, "ωB97M(2)": 9.1, "CCSD(T)": 9.4}, "spread_across_methods_in_powers_of_ten": 2.5, "in_ωB97M-V": {"set_by": "the products' parting", "ΔH_kJ_per_mol": 75, "log10_of_the_prefactor_of_exp(−ΔH/RT)_per_s": 16.5}}, "400 °C": {"log10_of_the_rate_per_s": {"ωB97M-V": 10.6, "PBE0-D3(BJ)": 8.9, "r²SCAN-D4": 8.5, "ωB97M(2)": 10.1, "CCSD(T)": 10.4}, "spread_across_methods_in_powers_of_ten": 2.1, "in_ωB97M-V": {"set_by": "the products' parting", "ΔH_kJ_per_mol": 74, "log10_of_the_prefactor_of_exp(−ΔH/RT)_per_s": 16.3}}}, "species": [{"species": "GeH2(PH3)", "name": "dihydrido(phosphine)germanium", "formula": "H5GeP", "spin": "singlet", "starts_relaxed": {"by the learned potential": 40, "by DFT, until clearly higher": 3}, "in_PBE0-D3(BJ)": {"bonds_to_the_centre": [{"ligand": "H", "count": 2, "distances_Å": {"Ge–H": 1.59}, "bond_order": 0.95, "relaxed_force_constant_N_per_m": 201, "ligand's_intrinsic_charge_e": -0.11}, {"ligand": "PH3", "count": 1, "distances_Å": {"Ge–P": 2.403}, "bond_order": 0.81, "relaxed_force_constant_N_per_m": 95, "ligand's_intrinsic_charge_e": 0.37}], "angles_degrees": {"H–Ge–H": [92], "H–Ge–P": [84]}, "centre's_charge_e": {"intrinsic": -0.15, "Bader": 0.66}, "dipole_moment_D": 3.38, "highest_filled_level_eV": -6.22, "orbital_gap_eV": 5.35, "zero_point_energy_kJ_per_mol": 105.9, "entropy_at_298_K_J_per_mol_K": 299, "strongest_harmonic_infrared_bands_[cm⁻¹,km/mol]": [[671, 107], [1007, 129], [1875, 234], [1886, 288], [2437, 56]], "atoms_Å": "Ge 0.000 0.000 0.000; H 0.945 0.466 -1.191; H -0.870 -0.918 -0.964; P -1.434 1.749 -0.812; H -2.738 1.779 -0.278; H -1.049 3.066 -0.491; H -1.760 1.951 -2.170"}}, {"species": "GeH2", "name": "germylene", "formula": "H2Ge", "spin": "singlet", "spins_tried": ["singlet", "triplet"], "starts_relaxed": {"by the learned potential": 18, "by DFT, until clearly higher": 6}, "in_PBE0-D3(BJ)": {"bonds_to_the_centre": [{"ligand": "H", "count": 2, "distances_Å": {"Ge–H": 1.589}, "bond_order": 0.99, "relaxed_force_constant_N_per_m": 214, "ligand's_intrinsic_charge_e": -0.1}], "angles_degrees": {"H–Ge–H": [91]}, "centre's_charge_e": {"intrinsic": 0.2, "Bader": 0.81}, "dipole_moment_D": 0.24, "highest_filled_level_eV": -6.96, "orbital_gap_eV": 3.93, "zero_point_energy_kJ_per_mol": 28.4, "entropy_at_298_K_J_per_mol_K": 220, "strongest_harmonic_infrared_bands_[cm⁻¹,km/mol]": [[932, 56], [1906, 318], [1917, 357]], "atoms_Å": "Ge 0.000 0.000 0.000; H 1.074 0.072 -1.170; H 0.936 -0.985 0.825"}}, {"species": "PH3", "name": "phosphine", "formula": "H3P", "smiles": "P", "spin": "singlet"}], "run_times": ["search over shapes, conformers and spins, with the learned potential OrbMol-v2, 3 runs (3 to 7 atoms): 8 to 38 s each on 4 vCPUs (AMD EPYC).", "PBE0-D3(BJ) relaxations and vibrations, in the DFT code, 3 runs (3 to 7 atoms): 8 to 119 s each on 4 vCPUs (AMD EPYC).", "single points in four functionals, with PBE0's charges and bond orders, in the DFT code, 3 runs (3 to 7 atoms): 8 to 45 s each on 4 vCPUs (AMD EPYC).", "CCSD(T) in a triple-zeta basis, and MP2 in a quadruple-zeta one, in the DFT code (7 atoms): 15 s on 8 vCPUs (AMD EPYC).", "CCSD(T) in a triple-zeta basis, and MP2 in a quadruple-zeta one, in the DFT code, 2 runs (3 to 4 atoms): 4 to 5 s each on 4 vCPUs (AMD EPYC).", "PBE0-D3(BJ) single points of the two unrelaxed fragments, in the DFT code (3 atoms): 10 s on 4 vCPUs (AMD EPYC)."]}